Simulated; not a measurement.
{"material": "Cu₇In₃ with Sb on 5 of 12 In sites", "family": "alloyed compounds of solder joints and wire bonds", "design": {"compound": "Cu7In3", "pad_additive": "none", "pad_percent": 50, "solder_additive": "Sb", "solder_percent": 40}, "formula": "Cu28In7Sb5", "started_from": "a measured structure of the plain compound (Koster et al., Acta Crystallographica B 36, 3094, 1980; Crystallography Open Database 2106156)", "space_group_of_that_start": "P-1", "method": "r²SCAN, at 0 K, with the cell and atoms relaxed and without spin–orbit coupling", "check_against_measurements": {"summary": "For plain compounds the change of volume passed its check against diffraction, where differences between two missed by 1.6 percentage points (root mean square, 106 crystals), or 2.1 for those of Fe and Co (19). So did an additive's effect on it in alloys without Fe or Co, missing by 0.8 in 10 series. The heat was compared with calorimetry on 52 crystals, and on 11 additions, whose effects it missed by 3.7 kJ for each mole of atoms, against a bar of 2.5, and the energy above rivals is unchecked.", "properties": {"change of volume": {"bar": "missed, with an error in an additive's effect of 1.01 percentage points in alloys with Fe or Co, the only ones that missed, against a bar of 1 and 1.7 for predicting no change", "least_change_taken_as_resolved": "2.2 percentage points"}, "heat of reaction": {"bar": "missed, with an error in a change of 11 kJ for each mole of atoms, against a bar of 8 and 27 for predicting no change", "least_change_taken_as_resolved": "11.1 kJ/mol of atoms"}}}, "warnings": "The compound is in the lowest of the ordered structures that were tried, which isn't always the one that is known, and it may form only when hot or under pressure. Most measured compounds of Cu, Ni, Fe and Co give out more heat than is calculated, so a positive heat needn't mean that one doesn't form. The rivals are the elements and a list of binary compounds, calculated in the same way, with no solid solutions or ternary compounds. Phonons aren't tested.", "volume_change_on_forming_from_the_solid_elements_percent": -10.3, "heat_of_formation_kJ_per_mole_of_atoms": 3.58, "energy_above_its_rivals_kJ_per_mole_of_atoms": 10.19, "rivals_lowest_mixture_by_shares_of_the_atoms": {"Cu": 0.583, "Cu7In3": 0.167, "InSb": 0.25}, "largest_move_of_an_atom_on_relaxing_angstrom": 0.19, "largest_strain_of_the_cells_shape_percent": 0.9, "passes_the_test_of_stability": false, "test_of_stability": "On relaxing, no atom moves by over 0.6 Å and the cell's shape strains by at most 12%. The crystal also lies at most 5 kJ for each mole of atoms above its rivals, or, if the compound without additives already lies above its own rivals, at most 5 kJ more than that.", "volume_cubic_angstrom_per_atom": 14.85, "density_g_per_cm3": 8.923, "structure_before_relaxing": {"cell_angstrom": [[6.7458, 0.0, 0.0], [0.0352, 9.1555, 0.0], [1.2593, 2.9172, 9.5911]], "symbols": ["Cu", "Cu", "Cu", "Cu", "Cu", "Cu", "Cu", "Cu", "Cu", "Cu", "Cu", "Cu", "Cu", "Cu", "Cu", "Cu", "Cu", "Cu", "Cu", "Cu", "Cu", "Cu", "Cu", "Cu", "Cu", "Cu", "Cu", "Cu", "In", "Sb", "In", "In", "In", "In", "Sb", "Sb", "In", "In", "Sb", "Sb"], "fractional_positions": [[0.0, 0.0, 0.0], [-0.0, 0.0, 0.5], [0.033, 0.981, 0.251], [0.967, 0.019, 0.749], [0.069, 0.765, 0.915], [0.931, 0.235, 0.085], [0.144, 0.24, 0.287], [0.856, 0.76, 0.713], [0.153, 0.572, 0.772], [0.847, 0.428, 0.228], [0.157, 0.541, 0.304], [0.843, 0.459, 0.696], [0.227, 0.45, 0.563], [0.773, 0.55, 0.437], [0.245, 0.857, 0.664], [0.755, 0.143, 0.336], [0.273, 0.15, 0.582], [0.727, 0.85, 0.418], [0.304, 0.145, 0.061], [0.696, 0.855, 0.939], [0.339, 0.002, 0.838], [0.661, 0.998, 0.162], [0.444, 0.706, 0.866], [0.556, 0.294, 0.134], [0.461, 0.694, 0.346], [0.539, 0.306, 0.654], [0.471, 0.413, 0.866], [0.529, 0.587, 0.134], [0.079, 0.72, 0.482], [0.921, 0.28, 0.518], [0.142, 0.265, 0.817], [0.858, 0.735, 0.183], [0.207, 0.472, 0.056], [0.793, 0.528, 0.944], [0.322, 0.836, 0.104], [0.678, 0.164, 0.896], [0.382, 0.006, 0.366], [0.618, 0.994, 0.634], [0.482, 0.364, 0.379], [0.518, 0.636, 0.621]]}, "structure_after_relaxing": {"cell_angstrom": [[6.7276, -0.0305, 0.0178], [-0.0062, 9.1403, -0.0339], [1.2682, 2.871, 9.6527]], "symbols": ["Cu", "Cu", "Cu", "Cu", "Cu", "Cu", "Cu", "Cu", "Cu", "Cu", "Cu", "Cu", "Cu", "Cu", "Cu", "Cu", "Cu", "Cu", "Cu", "Cu", "Cu", "Cu", "Cu", "Cu", "Cu", "Cu", "Cu", "Cu", "In", "Sb", "In", "In", "In", "In", "Sb", "Sb", "In", "In", "Sb", "Sb"], "fractional_positions": [[0.00164, 0.00036, -0.0001], [-0.00024, -0.00422, 0.50037], [0.0241, 0.98426, 0.25111], [0.97815, 0.0139, 0.75084], [0.0734, 0.76817, 0.91325], [0.93202, 0.23267, 0.08685], [0.12948, 0.23935, 0.28505], [0.87078, 0.76259, 0.71473], [0.15578, 0.57389, 0.77459], [0.84185, 0.42775, 0.22311], [0.14258, 0.53192, 0.30917], [0.85264, 0.47402, 0.6926], [0.22844, 0.45181, 0.56827], [0.76769, 0.54587, 0.43066], [0.24407, 0.85855, 0.66187], [0.75499, 0.14104, 0.33747], [0.28354, 0.14925, 0.59374], [0.71702, 0.85087, 0.40814], [0.29461, 0.14731, 0.07161], [0.70727, 0.85293, 0.93186], [0.33301, -0.00618, 0.83776], [0.67104, 1.00762, 0.16237], [0.43787, 0.70598, 0.87027], [0.56941, 0.29518, 0.12495], [0.4447, 0.67638, 0.3558], [0.55146, 0.32213, 0.64445], [0.47891, 0.41896, 0.86465], [0.52426, 0.58505, 0.13444], [0.072, 0.7191, 0.47929], [0.92493, 0.2749, 0.52142], [0.14997, 0.26472, 0.821], [0.85255, 0.73689, 0.18206], [0.20454, 0.46875, 0.05425], [0.79659, 0.53617, 0.94559], [0.33085, 0.83588, 0.10129], [0.6672, 0.16519, 0.90044], [0.37582, 0.00557, 0.36445], [0.62143, 0.98801, 0.63633], [0.46777, 0.35925, 0.37141], [0.5259, 0.63816, 0.62259]]}, "additives_sites": "One ordered arrangement, the lowest that the learned potential PET-MAD found on relaxing candidates. It also gave the starting volume.", "unused_percentage": "Where the design's additive is \"none\", nothing is added, and the percentage beside it has no effect.", "run_times": ["search of arrangements with the learned potential PET-MAD (40 atoms): 147 s on 16 vCPUs (AMD EPYC).", "r²SCAN relaxation of the cell (40 atoms): 3,578 s on 16 vCPUs (Intel Xeon).", "r²SCAN relaxation of the cell (40 atoms): 1,249 s on 60 vCPUs (AMD EPYC).", "r²SCAN bands in the DFT code (40 atoms): 184 s on 60 vCPUs (AMD EPYC)."]}